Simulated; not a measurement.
{"formula": "CuO", "space_group": "P4_2/mmc", "property": "the optical frequencies, with the atoms that move in each", "method": {"name": "lattice dynamics at Γ, starting from the crystal as relaxed in optB88-vdW", "program": "VASP 6.6.1", "run_in": "optB88-vdW", "as_run": ["VASP calculated the vibrations at Γ from displacements in optB88-vdW, for the relaxed crystal."], "in_general": "The harmonic frequencies at the zone centre of the primitive cell are calculated in the ground state's own method and magnetic order, for a metal or an insulator. They leave out the longitudinal shift, anharmonicity and the rest of the zone, so they can't show that a crystal is stable. Against 15 or more crystals' measurements, r²SCAN's and HSE06's highest frequency was typically 2 or 3% off, more if soft. Our DFT code gives the force constants, or VASP the forces on displaced atoms, from which our own scripts take them. The scripts impose the crystal's symmetry and the acoustic sum rule, and find the modes."}, "notes": ["VASP calculated the vibrations at Γ from displacements in optB88-vdW, for the relaxed crystal."], "values": {"lowest_optical_vibration_at_Γ_in_cm⁻¹": 172, "highest_vibration_at_Γ_without_the_longitudinal_shift_in_cm⁻¹": 521}, "structure": {"cell": {"a": 2.931, "c": 5.167}, "sites": [["Cu", "2c", 0, 0.5, 0], ["O", "2e", 0, 0, 0.25]], "relaxed_in": "optB88-vdW", "starting_structure": "a measured one from the Crystallography Open Database"}, "notes_on_the_results": {"notes": ["Optical vibrations at Γ in cm⁻¹, each with the element that has the largest share of its kinetic energy: 172 (×2, 94% Cu), 286 (100% Cu), 295 (×2, 100% O), 459 (×2, 74% O), 494 (80% O), 521 (100% O).", "Each element's frequency in cm⁻¹, if one of its atoms moved in every primitive cell, all in step, with the other atoms held, as a root mean square over sites and directions: Cu 222 and O 399. That leaves out the forces between an atom and its own copies, the nearest 2.9 Å away, so an atom that moved alone could be far faster. The root mean square of all the frequencies at Γ, with the three acoustic ones as zero, is 323 cm⁻¹."]}, "run_times": {"this_calculation": ["VASP, optB88-vdW forces in one displaced cell for Γ phonons, 8 runs (4 atoms, 4,356 k-points): 1.9 to 11 min each on 16 vCPUs, summing to 47 min."]}}